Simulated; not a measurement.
{"formula": "Cs2AgVCl6", "space_group": "C2/m", "property": "effective masses", "method": {"name": "r²SCAN+U+rVV10 without spin–orbit coupling or phonons, as the bare bands' conductivity masses, averaged over each edge's carriers at 300 K", "program": "The DFT code and BoltzTraP2 26.3.1"}, "notes": ["A carrier's mass is the harmonic mean over directions.", "The distance to the next band is the least at one k-point, among the states within 0.1 eV of the edge.", "The moments are held in their order, which a real crystal may have lost at 300 K. Another order, even of nearly the same energy, can halve or double a heavy mass.", "Values are capped at 50 mₑ. A heavier mass is only rough, and the interpolation's noise can make it far too light.", "These masses can depend strongly on the U, and with the same U two codes differed by a quarter in one of our tests. Real carriers in such a crystal may hop as small polarons, which are left out.", "The remaining notes are on the crystal's structure and ground state.", "In our tests on five chlorides and bromides, the gap in r²SCAN with a U was up to 1.5 eV too narrow.", "r²SCAN+U+rVV10 can choose the wrong magnetic order, or give one to a crystal that really has none.", "With a U, an order of the d orbitals can distort a crystal far more than it really does."], "caution": "Some of these results are doubtful; see the notes after them.", "structure": {"cell": {"a": 12.326, "b": 7.123, "c": 6.357, "beta": 90.14}, "sites": [["Cs", "4i", 0.3334, 0, 0.2391], ["Ag", "2a", 0, 0, 0], ["V", "2c", 0, 0, 0.5], ["Cl", "4i", 0.161, 0, 0.7175], ["Cl", "8j", 0.0811, 0.2426, 0.2871]], "relaxed_in": "r²SCAN+U+rVV10 (U = 1 eV on V)", "starting_structure": "a calculated one, made by putting other elements into a structure from the Materials Project or the Crystallography Open Database and relaxing it with the learned potential PET-OMat"}, "values": {"electron_mass_mₑ": 29, "electron_masses_by_direction_mₑ": {"along b": 10, "along a": "over 50", "along c": "over 50"}, "electron_density_of_states_mass_mₑ": 12, "effective_density_of_conduction_states_at_300_K_per_cm3": 1e+21, "distance_to_the_next_conduction_band_of_its_spin_eV": 1.23, "hole_mass_mₑ": 13, "hole_masses_by_direction_mₑ": {"along b": 7.0, "along a": 14, "along c": "over 50"}, "hole_density_of_states_mass_mₑ": 10, "effective_density_of_valence_states_at_300_K_per_cm3": 8.2e+20, "distance_to_the_next_valence_band_of_its_spin_eV": 0.0}, "ground_state": {"method": "r²SCAN+U+rVV10", "program": "dft", "energy_above_hull_meV_per_atom": 0, "magnetic_order": "antiferromagnetic", "kind_of_order_is_decided_in_this_method": false}, "notes_on_the_results": {"notes": ["Electrons: 10.3 mₑ along b, 180 along a and 2100 along c, with a harmonic mean of 29.1. Their density-of-states mass, with all bands and valleys, is 12.0 mₑ. At the edge's own wavevector, the next band of its spin lies 1.24 eV higher. Among the states within 0.1 eV of the edge, that vertical distance falls to about 1.23 eV.", "Holes: 6.95 mₑ along b, 14.0 along a and 120 along c, with a harmonic mean of 13.4. Their density-of-states mass, with all bands and valleys, is 10.2 mₑ. At the edge's own wavevector, the next band of its spin lies 0.10 eV lower. Among the states within 0.1 eV of the edge, that vertical distance falls to zero.", "The gap of these bands, 1.23 eV, is well under HSE06's, 2.52, but HSE06 can overstate the gaps of such compounds, so either may be the nearer.", "The magnetic cell is twice as large as the crystal's primitive cell. That folds the bands, so the next band can be the same one, brought from another wavevector.", "The remaining notes are on the crystal's structure and ground state.", "The crystal's structure is within 0.1 Å of space group P-3m1.", "The crystal's relaxation began in space group P-3m1 with 10 atoms in the primitive cell, and didn't keep that symmetry.", "The magnetic order is undecided, since the lowest states are too close to rank with confidence.", "The gap depends on the order: in r²SCAN+U+rVV10 and on the same k-points, another state, with a net moment of 2.0 μB per formula unit, has a gap that is 0.11 eV narrower."], "on_the_method": {"known_error": "We have no test on magnets or on bands as narrow as its electrons' and holes', whose masses depend strongly on the functional and the U, and whose real carriers often hop as small polarons."}}, "run_times": {"this_property": ["r²SCAN+U+rVV10 single point with band energies, 5 runs (20 atoms, 81 k-points, spin-polarised): from 34 s (bands at 5 k-points) to 2.8 min (bands at 320 k-points) on 16 vCPUs (Intel Xeon), summing to 8.5 min.", "BoltzTraP2, band interpolation and Boltzmann transport (20 atoms, 14 bands, 218 irreducible k-points): 5 s on 4 vCPUs (AMD EPYC).", "Together these used 2.3 vCPU-hours."]}}